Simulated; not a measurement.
{"formula": "LaGa", "space_group": "Cmcm", "property": "phonon-limited electrical resistivity", "method": {"name": "An attempt at harmonic phonons and their coupling to the electrons by linear response in r²SCAN, without spin–orbit coupling, and then at the Boltzmann equation, whose result our own script scales to the converged plasma energy", "program": "dft", "known_error": "In our tests it gave 0.35 to 1.6 times the measured resistivities of 37 compounds, and typically 0.85 times."}, "notes": ["The DFT code relaxed the crystal again in r²SCAN, where its volume is the same. Linear response gave its harmonic phonons and their coupling to the electrons, on a mesh that stands for a supercell 11 Å wide. The electrons' smearing of 0.4 eV, with which the phonons were calculated, can hide a weak charge-density wave. For the sums over the Fermi surface, the phonons and their coupling were interpolated onto a much denser mesh.", "Spin fluctuations are left out, and if they are strong here they would add to the resistivity."], "caution": "Some of these results are doubtful; see the notes after them.", "structure": {"cell": {"a": 4.599, "b": 11.481, "c": 4.249}, "sites": [["La", "4c", 0, 0.1389, 0.25], ["Ga", "4c", 0, 0.4328, 0.25]], "relaxed_in": "r²SCAN", "starting_structure": "a calculated one from the Materials Project"}, "values": {"resistivity_300K_microohm_cm": null}, "ground_state": {"method": "r²SCAN", "program": "dft", "energy_above_hull_meV_per_atom": 0, "magnetic_order": "ferromagnetic", "kind_of_order_is_decided_in_this_method": false}, "notes_on_the_results": {"notes": ["No value is given. The ground state has moments, which a run in PBEsol didn't keep, and this calculation is of the crystal without them.", "The run's numbers follow all the same. They may be far off.", "By the Boltzmann equation, phonons give a perfect crystal 129 μΩ cm at 300 K, as the inverse of its mean conductivity. It is 134 along a, 147 along b and 110 along c.", "Carriers, in r²SCAN: a plasma energy of 2.15 eV, 0.77 states per eV per atom at the Fermi level, and a root mean square speed of 0.25 × 10⁶ m/s. The plasma energy is a root mean square over directions. It is 2.09 along a, 2.09 along b and 2.27 along c.", "Scattering: λ = 0.71, and λ_tr = 0.63 with each collision counted by how much it turns the current. Half of λ_tr comes from phonons under 9.7 meV. The lifetime, by Drude's formula, is 8.21 fs.", "In μΩ cm, the resistivity is 1207 λ_tr over the square of the plasma energy in eV, times 0.98 for how fully 300 K excites the phonons, and times 0.79 for the rest: the current favours the states that scatter least, and the bands change within kT of the Fermi level. With only the temperature and the phonons' excitation changed, as in Ziman's formula, it rises by 0.344% per K at 300 K, and falls to 27.1 μΩ cm at 77 K, where that formula errs high. Half of the resistivity at 77 K comes from phonons under 9.3 meV.", "The mean free path, weighted by the current, is 4.37 nm. A square wire 8 nm wide along c, the best of three directions at right angles, would have 144 μΩ cm, if its walls scatter every electron diffusely. Wires in other directions may differ: in our two tests on cubic metals, they gave up to 7% more in NiAl, and about twice as much in ReO₃.", "By Drude's formula, the resistivity is scaled from the plasma energy on the Fermi surface's mesh to the converged one. The mean free path isn't scaled, and its change with the mesh isn't given. With an eighth of the points on the mesh for the Fermi surface, the resistivity comes out within 1%, and the wire's differs by under 1%. The full mesh's density of states is within 3% of the converged one. The phonons' own mesh wasn't refined. The phonons were calculated directly at none of the wavevectors that would double the primitive cell, so an instability there could be missed.", "The remaining notes are on the crystal's structure and ground state.", "Learned potentials relaxed some other structures of this formula and put them higher, and DFT didn't calculate them, so one may still be lower.", "DFT often gives a metal weak moments that the real one lacks, so this one's may not be real."]}, "run_times": {"this_property": ["r²SCAN single point (4 atoms, 72 k-points): 5 s on 4 vCPUs (AMD EPYC).", "r²SCAN relaxation (4 atoms, 320 k-points, 3 steps): 11 s on 4 vCPUs (AMD EPYC).", "r²SCAN relaxation (4 atoms, 1,760 k-points, 2 steps): 6 s on 16 vCPUs (AMD EPYC).", "r²SCAN DFPT electron–phonon coupling with its ground state, Boltzmann resistivity and Eliashberg equations (4 atoms, 405 k-points, 15-point q-mesh, 7,680-point fine k- and q-mesh): 24 min on 60 vCPUs (Intel Xeon).", "Together these used 24 vCPU-hours."]}}